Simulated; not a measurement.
{"formula": "MgZn2WO6", "space_group": "R3", "property": "orbital make-up of the electronic states", "method": {"name": "r²SCAN, with Löwdin's projections of the states", "program": "our DFT code", "known_error": "In our tests on 61 crystals, our DFT code and VASP agreed within 0.05 eV on a centre and 1 point on a share nine times in ten, but another choice of orbitals often changes a share by 10 to 60% of itself, and typically moves a centre by 0.1 eV, or by 0.3 for an early metal's d and 0.7 for a metal's p."}, "notes": ["Our DFT code projects the states on free atoms' orbitals, made orthogonal by Löwdin's method, and our own script averages over energy, so counts and shares are approximate.", "A shell's centre is the mean energy of the middle 80% of its filled states, over all its element's atoms, and its marks are the means around their 10% and 90% points. Its count includes its share of the bonds, so a formally empty shell has one too.", "What a shell has below the lowest energy that is counted, as in the 2s bands of N, O and F, is left out, so its count can be short.", "In our tests against measurement (in arXiv:1505.05245 and arXiv:2007.11150), r²SCAN put the d states of Zn and Cd 1.6 to 3.2 eV too high.", "Energies are from the valence-band top, and states are counted down to −12 eV, or −17 for Zn 3d. A shell may have gaps between its marks, so its centre is a mean and needn't be a level. Weight in a distant band can pull a mark far out, and the centre too.", "The shares of the highest filled and the lowest empty state are means over any states that are degenerate with them. Those within 0.3 eV can differ, since a flatter band nearby can outweigh that state.", "The rest of the states lies in shells that aren't named, such as most elements' outer s, or in no orbital, as between the atoms. Most metals' empty p shells aren't projected on, so their neighbours' counts and shares take in part of that weight.", "These states are calculated without spin–orbit coupling, which would split W 5d.", "The remaining notes are on the crystal's structure and ground state.", "In a wide-gap oxide of Ti, V, Nb, Ta, Mo or W, the gap in r²SCAN is typically 0 to 15% below the measured edge of absorption, by our tests."], "values": {"filled_shells": {"Zn 3d": {"electrons_per_atom": 9.9, "centre_eV": -4.57, "lower_mark_eV": -5.7, "upper_mark_eV": -2.5}, "W 5d": {"electrons_per_atom": 3.0, "centre_eV": -4.76, "lower_mark_eV": -6.1, "upper_mark_eV": -2.3}, "O 2p": {"electrons_per_atom": 5.1, "centre_eV": -2.81, "lower_mark_eV": -5.8, "upper_mark_eV": -0.7}}, "shares_within_0.3_eV_of_the_valence_band_top_percent": {"O 2p": 85, "Zn 3d": 13, "W 5d": 1, "the rest": 2}, "shares_within_0.3_eV_of_the_conduction_band_bottom_percent": {"W 5d": 62, "O 2p": 23, "the rest": 14}, "shares_of_the_highest_filled_state_percent": {"O 2p": 85, "Zn 3d": 13, "W 5d": 1, "the rest": 1}, "shares_of_the_lowest_empty_state_percent": {"W 5d": 62, "O 2p": 19, "the rest": 18}}, "structure": {"cell": {"a": 5.166, "c": 13.817}, "sites": [["Mg", "3a", 0, 0, 0], ["Zn", "3a", 0, 0, 0.2451], ["Zn", "3a", 0, 0, 0.709], ["W", "3a", 0, 0, 0.4974], ["O", "9b", 0.0178, 0.7167, 0.5931], ["O", "9b", 0.0376, 0.3449, 0.0958]], "relaxed_in": "r²SCAN", "starting_structure": "a calculated one from the Alexandria database"}, "ground_state": {"method": "r²SCAN", "program": "our DFT code", "energy_above_hull_meV_per_atom": 65, "magnetic_order": "none"}, "run_times": {"this_property": ["Our DFT code, r²SCAN single point with density of states (10 atoms, 6×6×6 k-mesh, 13×13×13 k-mesh for the density of states): 22 s on 16 vCPUs (AMD EPYC)."]}}